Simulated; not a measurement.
{"formula": "V2Pd8Au", "space_group": "C2/m", "property": "magnetic ground state among collinear orders", "method": {"name": "r²SCAN", "program": "dft", "known_error": "On metals of V to Ni other than oxides and halides in our tests, it told rightly whether a magnet has a net moment or is an antiferromagnet in 82 of 96, made strong magnets' net moments 14% too large on average, and gave moments to 13 of 22 that have no magnetic order. Its competing phases and elements may have used any of our builds. Put on one zero, their energies agreed within 0.13 meV per atom in nine of ten, but about one magnetic run in fifty ended in another state."}, "notes": ["The moments are spins alone, and a site's is that within a sphere whose radius is about 0.4 of its atom's shortest bond.", "The values with spin–orbit coupling rest on a further run, with no atom moved and the spins started along c. All the others leave it out.", "Plain r²SCAN's moments in the antiferromagnetic metals that we tested were about right where the measured ones are large, but 1 to 2 μB too high where those are about 2 μB or less. Plain r²SCAN also gives moments, small or large, to many metals that have no magnetic order."], "caution": "Some of these results are doubtful; see the notes after them.", "values": {"magnetic_order": "antiferromagnetic", "kind_of_order_is_decided_in_this_method": false, "net_moment_μB_per_formula_unit": 0.0, "site_moments_μB": {"V": [1.52, -1.52]}, "with_spin_orbit": {"sizes_of_spin_moments_μB": {"V": 1.52}}, "without_it_on_the_same_k_points": {"sizes_of_spin_moments_μB": {"V": 1.53}}, "list_of_orders": [{"order": "parallel spins", "energy_meV_per_magnetic_atom": 0}, {"order": "the ground state's order (spins opposed in none of the V–V pairs at 2.89 Å, all at 4.69 Å and none at 6.06 Å)", "energy_meV_per_magnetic_atom": 2.6}, {"order": "spins opposed in none of the V–V pairs at 2.89 Å, all at 4.69 Å and all at 6.06 Å", "energy_meV_per_magnetic_atom": 4.5}, {"order": "spins opposed in 1/4 of the V–V pairs at 2.89 Å, 3/4 at 4.69 Å and none at 6.06 Å", "energy_meV_per_magnetic_atom": 6.6}, {"order": "spins opposed in all of the V–V pairs at 2.89 Å, all at 4.69 Å and all at 6.06 Å", "energy_meV_per_magnetic_atom": 40}]}, "structure": {"cell": {"a": 13.977, "b": 3.933, "c": 6.199, "beta": 105.75}, "sites": [["V", "4i", 0.2746, 0, 0.3545], ["Pd", "4i", 0.0992, 0, 0.4623], ["Pd", "4i", 0.1832, 0, 0.914], ["Pd", "4i", 0.3545, 0, 0.7958], ["Pd", "4i", 0.4514, 0, 0.2756], ["Au", "2a", 0, 0, 0]], "relaxed_in": "r²SCAN", "starting_structure": "a calculated one from the Alexandria database"}, "ground_state": {"method": "r²SCAN", "program": "dft", "energy_above_hull_meV_per_atom": 16}, "notes_on_the_results": {"notes": ["By their coarse meshes of k-points, the list's energies can be several meV off.", "The magnetic order is undecided, since the lowest states are too close to rank with confidence. One of them has a net moment of 3.6 μB per formula unit, and the values are for another. Spins are parallel out to 3.93 Å, and opposed in all of the V–V pairs at 4.69 Å and in none at 6.07 Å. The spins form (001) layers 1.7 to 4.2 Å apart, two up and two down.", "This is the lowest state found from 14 collinear starts. The list's distances and energies, per V, are from rougher runs with fewer k-points, on the structure relaxed from parallel spins. With the two compared states relaxed and with the full k-points, this state lies 0.6 meV per V below parallel spins. The list leaves out further states, from +7.7 up."]}}